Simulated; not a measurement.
{"formula": "CuMg2InSe4", "space_group": "Cm", "property": "Seebeck coefficient against doping and temperature", "of": {"carriers": "holes"}, "method": {"name": "Boltzmann equation at a constant relaxation time, on HSE06's bands with spin–orbit coupling, as our own script fitted them to its levels and r²SCAN's", "program": "The DFT code and BoltzTraP2 26.3.1", "known_error": "In our tests on 16 doped crystals with gaps under 1 eV in r²SCAN, it missed 66 measured coefficients by 20 μV/K in the median, and nine in ten by under 70."}, "notes": ["BoltzTraP2 interpolated the bands from 413 k-points that symmetry leaves distinct, and misses further points near the edges by about 1 meV.", "Each mass is that of one parabolic band with as many holes and the same conductivity or Seebeck coefficient.", "While one sign of carrier conducts, the coefficient depends on how the relaxation time changes with energy, and not on its length. The second set of values has scattering in proportion to the density of states, which in doped crystals missed measurements by more, nearly always falling short, and sometimes had the wrong sign.", "The highest power factor is sought among the dopings of 10¹⁷ to 10²¹ per cm³ that give the coefficient the carriers' own sign, and leave the Fermi level within 0.5 eV of the gap.", "Doping only moves the Fermi level in the static crystal's bands, which is crude at 10²¹ per cm³. Phonon drag and polarons are left out, and whether the crystal can be so doped or so heated isn't calculated.", "The remaining notes are on the crystal's structure and ground state.", "r²SCAN+rVV10 puts Cu's and Ag's filled d levels too high, so such a compound's gap is typically 0.6 to 1.1 eV too narrow, and can close."], "caution": "Some of these results are doubtful; see the notes after them.", "values": {"net_doping_per_cm3": [1e+18, 1e+19, 1e+20, 1e+21], "seebeck_coefficient_microvolt_per_K": {"300 K": [554, 358, 175, 52], "600 K": [649, 451, 257, 95], "900 K": [647, 503, 308, 130]}, "seebeck_coefficient_with_scattering_by_density_of_states_microvolt_per_K": {"300 K": [475, 282, 122, 22], "600 K": [585, 388, 200, 56], "900 K": [-163, 427, 252, 86]}, "seebeck_coefficient_by_axis_microvolt_per_K": {"best conducting": {"300 K": [553, 357, 173, 51], "600 K": [645, 447, 253, 90], "900 K": [668, 497, 301, 121]}, "second": {"300 K": [560, 363, 177, 40], "600 K": [646, 448, 254, 97], "900 K": [561, 505, 312, 146]}, "third": {"300 K": [574, 382, 232, 95], "600 K": [744, 547, 353, 154], "900 K": [595, 590, 394, 190]}}, "conductivity_over_relaxation_time_1e18_per_ohm_m_s": {"300 K": [0.037, 0.36, 3.4, 24], "600 K": [0.03, 0.29, 2.8, 22], "900 K": [0.026, 0.25, 2.5, 21]}, "conductivity_over_relaxation_time_by_axis_1e18_per_ohm_m_s": {"best conducting": {"300 K": [0.092, 0.91, 8.4, 57], "600 K": [0.073, 0.72, 7.0, 53], "900 K": [0.062, 0.6, 5.9, 48]}, "second": {"300 K": [0.016, 0.16, 1.5, 9.8], "600 K": [0.013, 0.13, 1.2, 9.2], "900 K": [0.012, 0.11, 1.1, 8.9]}, "third": {"300 K": [0.0024, 0.023, 0.21, 4.7], "600 K": [0.0033, 0.033, 0.35, 5.1], "900 K": [0.005, 0.044, 0.45, 5.5]}}, "undoped_seebeck_coefficient_microvolt_per_K": {"600 K": -584, "900 K": -398}, "undoped_seebeck_coefficient_with_scattering_by_density_of_states_microvolt_per_K": {"600 K": -835, "900 K": -550}, "undoped_seebeck_coefficient_by_axis_microvolt_per_K": {"best conducting": {"600 K": -316, "900 K": -223}, "second": {"600 K": -778, "900 K": -536}, "third": {"600 K": -840, "900 K": -544}}, "undoped_conductivity_over_relaxation_time_1e18_per_ohm_m_s": {"600 K": 0.00028, "900 K": 0.014}, "undoped_conductivity_over_relaxation_time_by_axis_1e18_per_ohm_m_s": {"best conducting": {"600 K": 0.00038, "900 K": 0.018}, "second": {"600 K": 0.0003, "900 K": 0.015}, "third": {"600 K": 0.00017, "900 K": 0.008}}, "undoped_carriers_of_each_sign_per_cm3": {"600 K": 1500000000000000.0, "900 K": 7.9e+16}, "fermi_level_below_the_valence_band_top_eV": {"300 K": [-0.1, -0.04, 0.03, 0.18], "600 K": [-0.26, -0.14, -0.02, 0.17], "900 K": [-0.45, -0.27, -0.09, 0.15]}, "conductivity_mass_in_electron_masses": {"300 K": [0.77, 0.78, 0.84, 1.2], "600 K": [0.95, 0.96, 0.99, 1.3], "900 K": [1.1, 1.1, 1.1, 1.4]}, "seebeck_mass_in_electron_masses": {"300 K": [1.6, 1.6, 1.7, 1.8], "600 K": [1.7, 1.7, 1.7, 1.7], "900 K": [1.7, 1.7, 1.7, 1.7]}, "highest_power_factor_over_relaxation_time_1e10_W_per_m_K2_s": {"300 K": 10, "600 K": 24, "900 K": 37}, "doping_at_that_power_factor_per_cm3": {"300 K": 1e+20, "600 K": 4e+20, "900 K": 6e+20}, "seebeck_coefficient_at_that_power_factor_microvolt_per_K": {"300 K": 153, "600 K": 155, "900 K": 163}, "gap_of_these_bands_eV": 1.02}, "structure": {"cell": {"a": 15.263, "b": 4.158, "c": 7.186, "beta": 118.16}, "sites": [["Cu", "2a", 0, 0, 0], ["Mg", "2a", 0.247, 0, 0.587], ["Mg", "2a", 0.743, 0, 0.0988], ["In", "2a", 0.4896, 0, 0.5177], ["Se", "2a", 0.1809, 0, 0.194], ["Se", "2a", 0.4372, 0, 0.809], ["Se", "2a", 0.6842, 0, 0.6994], ["Se", "2a", 0.9367, 0, 0.2609]], "relaxed_in": "r²SCAN+rVV10", "starting_structure": "a calculated one, made by putting other elements into a structure from the Materials Project or the Crystallography Open Database and relaxing it with the learned potential PET-OMat"}, "ground_state": {"method": "r²SCAN+rVV10", "program": "dft", "energy_above_hull_meV_per_atom": 45, "magnetic_order": "none"}, "notes_on_the_results": {"notes": ["The bands are r²SCAN's, corrected by a fit to HSE06's own levels at 42 k-points. Near the edges the fit misses a point that is left out of it by about 4 meV, on average.", "The bands have a gap of 1.02 eV, against a gap of 0.26 eV in r²SCAN with spin–orbit coupling.", "Within 0.3 eV of their top, the valence bands have maxima at Γ (one valley) and at Γ (one valley, 0.10 eV lower).", "The undoped crystal's own electrons and holes change the coefficient by 10 μV/K or more up to 10¹⁸ per cm³ at 900 K, and the second set's often at heavier doping and lower temperature too. Those values hang on the gap, and on giving electrons and holes the same relaxation time.", "The undoped values hang on the gap, and the coefficient above all on the assumption that electrons and holes have the same relaxation time. At 600 and 900 K they hold only for a perfect crystal, since a real one's defects can outnumber so few carriers. At 600 K the coefficient can be tens of μV/K off, since the sums count no state over 18 kT from the Fermi level. At 300 K the gap is too wide for the sums to give them.", "The values without an axis are for grains of all orientations side by side. In so low a symmetry the axes are the conductivity's principal ones, which are found anew at each doping and temperature. It can conduct under 5% as well along the third as it does at best, so the coefficient there is of little use, and a few carriers of the other sign can set it."]}, "run_times": {"this_property": ["r²SCAN single point, 2 runs (8 atoms): 10 s (48 k-points) and 22 s (192 k-points) on 4 vCPUs (Intel Xeon).", "r²SCAN single point with band energies, 2 runs (8 atoms, 135 k-points): 15 s (bands at 5 k-points) and 36 s (bands at 204 k-points) on 4 vCPUs.", "r²SCAN+SOC single point with band energies, 8 runs (8 atoms, 96 k-points): from 20 s (bands at 5 k-points) to 52 s (bands at 128 k-points) on 16 vCPUs (AMD EPYC), summing to 4.7 min.", "Gaussian-process model of a hybrid's correction to the bands, 3 runs: 2 to 3 s each on 4 vCPUs (AMD EPYC), summing to 7 s.", "HSE06+SOC single point with band energies, 2 runs (8 atoms, 30 k-points, light settings): 3.0 min (bands at 12 k-points) and 4.3 min (bands at 18 k-points) on 16 vCPUs (AMD EPYC).", "BoltzTraP2, band interpolation and Boltzmann transport (8 atoms, 8 bands, 413 irreducible k-points): 18 s on 4 vCPUs (AMD EPYC).", "BoltzTraP2, band interpolation and search for valleys (8 atoms, 8 bands, 413 irreducible k-points): 18 s on 4 vCPUs (AMD EPYC).", "Together these used 3.3 vCPU-hours."]}}